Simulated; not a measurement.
{"formula": "ErMn2", "space_group": "Cmcm", "property": "relaxed structure and formation energy", "method": {"name": "r²SCAN", "program": "our DFT code", "known_error": "On magnetic metals in our tests, it missed measured formation enthalpies by 0.08 eV per atom and volumes by 2% on average. Its competing phases and elements may have used any of our builds. Put on one zero, their energies agreed within 0.13 meV per atom in nine of ten, but about one magnetic run in fifty ended in another state."}, "notes": ["The hull is built from a list of measured and predicted phases of these elements, in the same method. Most of those were relaxed by a learned potential and then loosely by DFT, which in a few left the potential's cell as it was.", "The states at the Fermi level are averaged over about 0.1 eV.", "A label such as Mn1 counts that element's sites, in the structure's order.", "The crystal's structure is within 0.1 Å of space group P6_3/mmc.", "A real form can lie above another if it is made at high pressure or temperature. DFT can also misrank two forms, as r²SCAN puts rutile above anatase, and hcp Co above bcc.", "The relaxed crystal is itself among the listed phases, one from the Materials Project.", "Er is calculated as trivalent, with its 4f electrons held in the core, so their moment and levels are left out. Its PAW file is pslibrary's, regenerated with an added f projector that was set by agreement with VASP.", "Holding 4f in the core leaves false steps in formation energy from one lanthanide to the next. The energy above the hull mostly cancels these steps. A frozen 4f shell overstates the lanthanides' contraction.", "r²SCAN can give a metal moments that are too large, or that the real one lacks, and can choose the wrong order.", "r²SCAN's large moments on Mn made several metals' volumes over 5% too large in our tests."], "caution": "Some of these results are doubtful; see the notes after them.", "values": {"formation_energy_eV_per_atom": -0.108, "energy_above_hull_meV_per_atom": 11, "band_gap_eV": 0.0, "states_at_fermi_level_per_eV_per_atom": 0.75, "unenhanced_sommerfeld_coefficient_mJ_per_K2_per_mol_of_atoms": 1.76, "density_g_per_cm3": 7.89, "volume_Å3_per_atom": 19.45, "magnetic_order_without_4f_moments": "antiferromagnetic", "kind_of_order_is_decided_in_this_method": true, "net_moment_without_4f_moments_μB_per_formula_unit": 0.0, "dimensions_of_bonding": 3, "is_polar": false, "nearest_neighbours_Å": {"Mn–Mn": 2.72, "Er–Mn": 3.18}, "neighbours": {"Er": "12 Mn at 3.18 to 3.23 Å and 4 Er (2 at 3.35 and 2 at 3.37 Å)", "Mn1": "6 Mn (2 at 2.74 and 4 at 2.76 Å) and 6 Er (2 at 3.18 and 4 at 3.23 Å) [icosahedron]", "Mn2": "6 Mn (2 at 2.72 and 4 at 2.74 Å) and 6 Er (2 at 3.21 and 4 at 3.23 Å) [icosahedron]", "Mn3": "6 Mn at 2.72 to 2.79 Å and 6 Er (2 at 3.21 and 4 at 3.22 Å) [icosahedron]"}, "lowest_mixture_of_other_formulas": [{"formula": "Er6Mn23", "space_group": "Fm-3m", "share_of_atoms": 0.841, "formation_energy_eV_per_atom": -0.118, "structure_is_from": "the Materials Project"}, {"formula": "Er", "space_group": "R-3m", "share_of_atoms": 0.159, "formation_energy_eV_per_atom": -0.02, "lies_below_the_elements_reference": true, "has_5d_moments_that_the_reference_lacks": true, "structure_is_from": "the Materials Project"}], "energy_above_that_mixture_meV_per_atom": -5}, "measured": ["Measured at an unlisted temperature, in space group P6_3/mmc: a = 5.281 Å and c = 8.621 Å (Wernick and Haszko, Journal of Physics and Chemistry of Solids 18, 207, 1961; COD 1528197). The relaxed volume is 12.1% larger. The relaxed crystal is less symmetric than the measured one: its cell's shape differs by strains of up to 0.7%, and its atoms are displaced by up to 0.02 Å.", "Measured on ErMn2 (MgZn2 type, P63/mmc): density 8.83 g/cm³ (X-ray density, X-ray powder diffraction).", "Measured on ErMn2 (P63/mmc): volume 17.35 Å³/atom (diffraction)."], "structure": {"cell": {"a": 5.507, "b": 9.441, "c": 8.981}, "sites": [["Er", "8f", 0, 0.3315, 0.0622], ["Mn", "4a", 0, 0, 0], ["Mn", "4c", 0, 0.8331, 0.25], ["Mn", "8g", 0.2469, 0.5832, 0.25]], "relaxed_in": "r²SCAN", "before_relaxation": {"source": "a calculated one from the Materials Project", "space_group": "C2/m", "cell": {"a": 8.721, "b": 5.265, "c": 8.343, "beta": 93.74}, "sites": [["Er", "4i", 0.3306, 0, 0.4385], ["Er", "4i", 0.3343, 0, 0.0635], ["Mn", "2a", 0, 0, 0], ["Mn", "2c", 0, 0, 0.5], ["Mn", "4i", 0.168, 0, 0.7455], ["Mn", "8j", 0.0847, 0.2447, 0.2444]]}}, "notes_on_the_results": {"notes": ["DFT reaches this structure both by itself and after a learned potential has taken the relaxation's first steps. No distortion of lower symmetry was looked for, except any that an order of spins or orbitals brings, so the crystal may be unstable against one.", "The crystal's relaxation began in space group C2/m with 12 atoms in the primitive cell, and ended within 0.03 Å of the higher symmetry of space group Cmcm.", "The formation energy is relative to hcp Er (taken without spin, though weak 5d moments would lower that metal by about 20 meV per atom in r²SCAN with 4f frozen) and antiferromagnetic δ-Mn (lower in r²SCAN than its usual form).", "The crystal lies 11 meV per atom above another structure of this formula, one from the Materials Project in space group Fd-3m. That structure has a formation energy of −0.118 eV per atom and 19.4 Å³ per atom, and is listed with 6 atoms in its primitive cell. On its own mesh of k-points, that structure's gap is zero in r²SCAN. The Materials Project or the COD lists a sample in that space group.", "In its magnetic order, a distortion shifts atoms by up to 0.10 Å, which is averaged out in the structure that is given."]}, "run_times": {"relaxation_and_ground_state": ["The learned potential PET-OMat, first guess at the structure, which DFT may not use (12 atoms): 8 s on 4 vCPUs (AMD EPYC).", "Our DFT code, r²SCAN single point, 3 runs (12 atoms, spin-polarised): from 30 s (48 k-points) to 70 s (180 k-points, light settings) on 4 vCPUs (AMD EPYC), summing to 2.2 min.", "Our DFT code, r²SCAN single point, 2 runs (12 atoms, spin-polarised, light settings): 21 s (180 k-points) and 32 s (256 k-points) on 16 vCPUs (AMD EPYC).", "Our DFT code, r²SCAN relaxation, 12 runs (spin-polarised): from 9 s (12 atoms, 60 k-points, 3 steps) to 1.7 min (24 atoms, 80 k-points, 10 steps) on 16 vCPUs (AMD EPYC), summing to 9.2 min.", "Our DFT code, r²SCAN single point, 54 runs (spin-polarised): from 7 s (12 atoms, 180 k-points, light settings) to 46 s (24 atoms, 90 k-points, light settings) on 16 vCPUs (AMD EPYC), summing to 20 min.", "Our DFT code, r²SCAN single point, 3 runs (12 atoms, 180 k-points, spin-polarised, light settings): 22 to 27 s each on 4 vCPUs (AMD EPYC), summing to 73 s.", "Our DFT code, r²SCAN single point with band energies (24 atoms, 192 k-points, bands at 120 k-points, spin-polarised): 2.9 min on 16 vCPUs (AMD EPYC).", "Together these used 8.9 vCPU-hours."]}}